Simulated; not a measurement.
{"formula": "Rh2PdPt3", "space_group": "P4/mmm", "property": "relaxed structure and formation energy", "method": {"name": "r²SCAN", "program": "dft", "known_error": "On alloys and other crystals with few anions or none in our tests, it missed measured formation enthalpies by 0.05 eV per atom and volumes by 1.5% on average. Its competing phases and elements may have used any of our builds. Put on one zero, their energies agreed within 0.13 meV per atom in nine of ten, but about one magnetic run in fifty ended in another state."}, "notes": ["A learned potential took the relaxation's first steps, and DFT finished it. No distortion of lower symmetry was looked for, except any that an order of spins or orbitals brings, so the crystal may be unstable against one.", "The values with spin–orbit coupling rest on a further run, with no atom moved and the spins started along c. All the others leave it out.", "The hull is built from a list of measured and predicted phases of these elements, in the same method. Most of those were relaxed by a learned potential and then loosely by DFT, which in a few left the potential's cell as it was.", "In our tests the cohesive energies of 22 transition metals missed by 0.4 eV per atom on average, and a compound carries its elements' errors in proportion.", "The states at the Fermi level are averaged over about 0.1 eV.", "A label such as Pt1 counts that element's sites, in the structure's order.", "The formation energy is relative to fcc Rh, fcc Pd (ferromagnetic in r²SCAN, unlike the real metal; the moments lower that metal by about 10 meV per Pd atom) and fcc Pt.", "Our list of phases has no other structure of this formula, so none was compared.", "The magnetic orders were compared without spin–orbit coupling, which is strong on Rh, and can change which is lowest.", "r²SCAN can give a metal moments that are too large, or that the real one lacks, and can choose the wrong order."], "caution": "Some of these results are doubtful; see the notes after them.", "structure": {"cell": {"a": 2.744, "c": 11.75}, "sites": [["Rh", "2g", 0, 0, 0.3352], ["Pd", "1a", 0, 0, 0], ["Pt", "1d", 0.5, 0.5, 0.5], ["Pt", "2h", 0.5, 0.5, 0.1719]], "relaxed_in": "r²SCAN", "before_relaxation": {"source": "a calculated one from the Alexandria database", "space_group": "P4/mmm", "cell": {"a": 2.774, "c": 11.761}, "sites": [["Rh", "2g", 0, 0, 0.336], ["Pd", "1a", 0, 0, 0], ["Pt", "1d", 0.5, 0.5, 0.5], ["Pt", "2h", 0.5, 0.5, 0.1716]]}}, "values": {"formation_energy_eV_per_atom": -0.031, "energy_above_hull_meV_per_atom": 2, "cohesive_energy_eV_per_atom": 5.37, "band_gap_eV": 0.0, "states_at_fermi_level_per_eV_per_atom": 1.4, "unenhanced_sommerfeld_coefficient_mJ_per_K2_per_mol_of_atoms": 3.31, "density_g_per_cm3": 16.84, "volume_Å3_per_atom": 14.75, "magnetic_order": "antiferromagnetic", "kind_of_order_is_decided_in_this_method": false, "net_moment_μB_per_formula_unit": 0.0, "formation_energy_with_spin_orbit_eV_per_atom": -0.038, "band_gap_with_spin_orbit_eV": 0.0, "states_at_fermi_level_with_spin_orbit_per_eV_per_atom": 1.54, "dimensions_of_bonding": 3, "is_polar": false, "nearest_neighbours_Å": {"Rh–Pt": 2.73, "Pd–Pd": 2.74}, "neighbours": {"Rh": "8 Pt (4 at 2.73 and 4 at 2.74 Å) and 4 Rh at 2.74 Å [cuboctahedron]", "Pd": "4 Pd at 2.74 Å and 8 Pt at 2.80 Å [cuboctahedron]", "Pt1": "8 Rh at 2.74 Å and 4 Pt at 2.74 Å [cuboctahedron]", "Pt2": "4 Rh at 2.73 Å, 4 Pt at 2.74 Å and 4 Pd at 2.80 Å [cuboctahedron]"}, "shortest_distances_of_other_pairs_Å": {"Rh–Pd": 3.94}, "lowest_mixture_of_other_formulas": [{"formula": "RhPt", "space_group": "I4_1/amd", "share_of_atoms": 0.667, "formation_energy_eV_per_atom": -0.029, "structure_is_from": "Alexandria"}, {"formula": "PdPt", "space_group": "R-3m", "share_of_atoms": 0.333, "formation_energy_eV_per_atom": -0.04, "structure_is_from": "the Materials Project"}], "energy_above_that_mixture_meV_per_atom": 2}, "notes_on_the_results": {"notes": ["The magnetic order is undecided, since the lowest states are too close to rank with confidence."]}, "run_times": {"relaxation_and_ground_state": ["The learned potential PET-MAD, first guess at the structure, which DFT may not use (6 atoms): 16 s on 4 vCPUs (AMD EPYC).", "r²SCAN single point, 21 runs: from 9 s (6 atoms, 98 k-points, spin-polarised) to 40 s (12 atoms, 242 k-points, spin-polarised, light settings) on 4 vCPUs (AMD EPYC), summing to 8.1 min.", "r²SCAN single point (24 atoms, 128 k-points, spin-polarised, light settings): 28 s on 16 vCPUs (AMD EPYC).", "r²SCAN relaxation, 3 runs (6 atoms, 400 k-points, spin-polarised, 5 steps): 29 to 37 s each on 4 vCPUs (AMD EPYC), summing to 1.7 min.", "r²SCAN relaxation, 2 runs (6 atoms, 972 k-points, spin-polarised, 4 steps): 18 to 22 s each on 16 vCPUs (AMD EPYC).", "r²SCAN single point, 12 runs (12 atoms, 256 k-points, spin-polarised, light settings): 35 s to 1.9 min each on 16 vCPUs, summing to 11 min.", "r²SCAN single point, 4 runs (12 atoms, 256 k-points, spin-polarised, light settings): 3.2 to 3.8 min each on 4 vCPUs (AMD EPYC), summing to 14 min.", "r²SCAN single point with band energies (6 atoms, 972 k-points, bands at 241 k-points, spin-polarised): 21 s on 16 vCPUs (AMD EPYC).", "r²SCAN single point with density of states (6 atoms, 363 k-points, 2,904-point k-mesh for the density of states, spin-polarised): 18 s on 16 vCPUs (AMD EPYC).", "r²SCAN+SOC single point with density of states (6 atoms, 363 k-points, 2,904-point k-mesh for the density of states): 38 s on 16 vCPUs (AMD EPYC).", "Together these used 5.3 vCPU-hours."]}}